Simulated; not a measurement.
{"formula": "Sc2FeAu", "space_group": "P4/mmm", "property": "magnetic ground state among collinear orders", "method": {"name": "r²SCAN", "program": "dft", "known_error": "On metals of V to Ni other than oxides and halides in our tests, it told rightly whether a magnet has a net moment or is an antiferromagnet in 82 of 96, made strong magnets' net moments 14% too large on average, and gave moments to 13 of 22 that have no magnetic order. Its competing phases and elements may have used any of our builds. Put on one zero, their energies agreed within 0.13 meV per atom in nine of ten, but about one magnetic run in fifty ended in another state."}, "notes": ["The moments are spins alone, and a site's is that within a sphere whose radius is about 0.4 of its atom's shortest bond.", "The values with spin–orbit coupling rest on a further run, with no atom moved and the spins started along c. All the others leave it out.", "Moments that are too large can reverse the polarisation's sign, as they do in iron.", "r²SCAN puts the magnetic metals Cr, Fe and Co too low in energy beside many of their compounds, so one that has been made can seem unstable, most of all where that element is among its competing phases.", "In our tests r²SCAN made most magnetic metals' net moments too large, a few by over half. A weak moment can be several times too large, and even a large one may not be real."], "caution": "Some of these results are doubtful; see the notes after them.", "structure": {"cell": {"a": 3.284, "c": 6.607}, "sites": [["Sc", "2g", 0, 0, 0.2329], ["Fe", "1c", 0.5, 0.5, 0], ["Au", "1d", 0.5, 0.5, 0.5]], "relaxed_in": "r²SCAN", "starting_structure": "a calculated one from the Alexandria database"}, "values": {"magnetic_order": "ferromagnetic", "kind_of_order_is_decided_in_this_method": true, "net_moment_μB_per_formula_unit": 1.05, "magnetisation_T": 0.17, "site_moments_μB": {"Sc": -0.32, "Fe": 2.28}, "spin_polarisation_at_fermi_level_percent": -33, "with_spin_orbit": {"sizes_of_spin_moments_μB": {"Sc": 0.32, "Fe": 2.27}, "net_spin_moment_μB_per_formula_unit": 1.04}, "without_it_on_the_same_k_points": {"sizes_of_spin_moments_μB": {"Sc": 0.33, "Fe": 2.26}, "net_spin_moment_μB_per_formula_unit": 1.0}, "list_of_orders": [{"order": "parallel spins", "energy_meV_per_magnetic_atom": 0}, {"order": "spins opposed in none of the Fe–Fe pairs at 3.28 Å, none at 4.64 Å and half at 6.60 Å", "energy_meV_per_magnetic_atom": 22}, {"order": "spins opposed in none of the Fe–Fe pairs at 3.28 Å, none at 4.64 Å and all at 6.60 Å", "energy_meV_per_magnetic_atom": 58}, {"order": "spins opposed in half of the Fe–Fe pairs at 3.28 Å, all at 4.64 Å and none at 6.60 Å", "energy_meV_per_magnetic_atom": 85}, {"order": "spins opposed in all of the Fe–Fe pairs at 3.28 Å, none at 4.64 Å and none at 6.60 Å (1.4 μB on Fe)", "energy_meV_per_magnetic_atom": 124}]}, "ground_state": {"method": "r²SCAN", "program": "dft", "energy_above_hull_meV_per_atom": 126}, "notes_on_the_results": {"notes": ["By their coarse meshes of k-points, the list's energies can be several meV off.", "The polarisation is averaged over about 0.1 eV, and is negative since it favours the minority spin.", "The opposed moments on Sc are too small to count in the order's name, and over 0.5 μB they would make it ferrimagnetic.", "This is the lowest state found from 14 collinear starts. The list's distances and energies, per Fe, are from rougher runs with fewer k-points, on the structure relaxed from parallel spins. With the two compared states relaxed and with the full k-points, the best other state of short period (spins opposed in none of the pairs at 3.28 Å, none at 4.64 Å and all at 6.60 Å) lies 53 meV per Fe higher. An order that turns over less often, as with two layers up and two down, or unevenly, as with one spin in four, lies closer to parallel spins, at +19.3 meV per Fe with the full k-points, but isn't counted as the best other state. The list leaves out further states, from +109 up."]}}